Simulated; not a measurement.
{"formula": "GdZnTl", "space_group": "P6_3/mmc", "property": "magnetic ground state among collinear orders", "method": {"name": "r²SCAN", "program": "our DFT code", "known_error": "On compounds whose moments are Gd's in our tests, it told rightly whether a magnet has a net moment or is an antiferromagnet in 74 of 88, and gave a net moment to 14 of the 68 antiferromagnets. Its competing phases and elements may have used one too. Put on one zero, their energies agreed within 0.13 meV per atom in nine of ten, but about one magnetic run in fifty ended in another state."}, "notes": ["The moments are spins alone, and a site's is that within a sphere whose radius is about 0.4 of its atom's shortest bond.", "The values with spin–orbit coupling rest on a further run, with no atom moved and the spins started along c. All the others leave it out.", "A real form can lie above another if it is made at high pressure or temperature. DFT can also misrank two forms, as r²SCAN puts rutile above anatase, and hcp Co above bcc.", "r²SCAN can choose the wrong magnetic order in a metal."], "caution": "Some of these results are doubtful; see the notes after them.", "structure": {"cell": {"a": 4.704, "c": 7.272}, "sites": [["Gd", "2a", 0, 0, 0], ["Zn", "2c", "1/3", "2/3", 0.25], ["Tl", "2d", "1/3", "2/3", 0.75]], "relaxed_in": "r²SCAN", "starting_structure": "a calculated one from the Materials Project"}, "values": {"magnetic_order": "ferromagnetic", "kind_of_order_is_decided_in_this_method": false, "net_moment_μB_per_formula_unit": 7.5, "magnetisation_T": 1.25, "site_moments_μB": {"Gd": 7.27}, "spin_polarisation_at_fermi_level_percent": -7, "with_spin_orbit": {"sizes_of_spin_moments_μB": {"Gd": 7.23}, "net_spin_moment_μB_per_formula_unit": 7.42}, "without_it_on_the_same_k_points": {"sizes_of_spin_moments_μB": {"Gd": 7.28}, "net_spin_moment_μB_per_formula_unit": 7.51}, "list_of_orders": [{"order": "parallel spins", "energy_meV_per_magnetic_atom": 0}, {"order": "spins opposed in none of the Gd–Gd pairs at 3.64 Å and 2/3 at 4.70 Å", "energy_meV_per_magnetic_atom": 2.7}, {"order": "spins opposed in half of the Gd–Gd pairs at 3.64 Å and none at 4.70 Å", "energy_meV_per_magnetic_atom": 35}, {"order": "spins opposed in half of the Gd–Gd pairs at 3.64 Å and 2/3 at 4.70 Å", "energy_meV_per_magnetic_atom": 36}, {"order": "spins opposed in all of the Gd–Gd pairs at 3.64 Å and 2/3 at 4.70 Å", "energy_meV_per_magnetic_atom": 60}]}, "ground_state": {"method": "r²SCAN", "program": "our DFT code", "energy_above_hull_meV_per_atom": 40}, "repeats": [{"of": "relaxation and ground state", "report": ["VASP relaxed GdZnTl again in r²SCAN, from our DFT code's structure but with its own starting spins, with VASP's own PAW files and energies of the elements. Our DFT code's values are in brackets.", "It has space group P6_3/mmc, with a = 4.702 Å (4.704 Å), c = 7.289 Å (7.272 Å).", "Formation energy: −0.389 eV per atom (−0.387).", "Volume: 23.26 Å³ per atom (23.23).", "Gap: 0.00 eV (0.00).", "Net moment: 7.48 μB per formula unit (7.50).", "Largest site moment: 7.26 μB (7.27).", "Magnetism: undecided, since the lowest states are too close to rank with confidence. One has opposed spins and no net moment, and the results here are for another, which is ferromagnetic, with a net moment of 7.48 μB per formula unit (μ₀M = 1.249 T). The moments within atomic spheres, whose radii are about 0.4 of each atom's shortest bond and so grow with it, are Gd 7.26 μB.", "This is the lowest state found from six collinear starts. On the structure relaxed from parallel spins, rougher runs with fewer k-points give the states these energies in meV per Gd, by the share of Gd–Gd pairs that are opposed: parallel, 0; none at 3.66 Å and 2/3 at 4.69 Å, +4.8; half at 3.66 Å and none at 4.69 Å, +30; half at 3.66 Å and 2/3 at 4.69 Å, +39; all at 3.66 Å and none at 4.69 Å, +58. With each relaxed and with the full k-points, the best other state lies 2.8 meV per Gd higher. The list leaves out further states, from +66 up."], "run_times": {"this_calculation": ["VASP, r²SCAN single point, 7 runs (spin-polarised, light settings): from 95 s (6 atoms, 48 k-points) to 24 min (12 atoms, 147 k-points) on 4 vCPUs (AMD EPYC), summing to 68 min.", "VASP, r²SCAN single point, 8 runs (spin-polarised): from 5.1 min (6 atoms, 600 k-points) to 24 min (12 atoms, 300 k-points) on 16 vCPUs, summing to 88 min.", "The learned potential PET-OMat, finite-difference Hessian to precondition DFT's relaxation, 7 runs: from 7 s to 13 s (both of those: 6 atoms) on 4 vCPUs, summing to 73 s.", "VASP, r²SCAN relaxation, 7 runs (spin-polarised): from 8.1 min (6 atoms, 196 k-points, 4 steps) to 62 min (6 atoms, 486 k-points, 3 steps) on 16 vCPUs, summing to 2.7 h.", "VASP, r²SCAN relaxation (12 atoms, 300 k-points, spin-polarised, 3 steps): 30 min on 32 vCPUs (AMD EPYC).", "VASP, r²SCAN single point with band energies (6 atoms, 600 k-points, bands at 100 k-points, spin-polarised): 18 min on 16 vCPUs (Intel Xeon).", "Together these used 92 vCPU-hours."]}}], "notes_on_the_results": {"notes": ["By their coarse meshes of k-points, the list's energies can be several meV off.", "The polarisation is averaged over about 0.1 eV, and is negative since it favours the minority spin.", "The crystal lies 40 meV per atom above another structure of this formula, one from OQMD in space group P6_3mc.", "The magnetic order is undecided, since the lowest states are too close to rank with confidence. One of them has opposed spins and no net moment, and the values are for another.", "This is the lowest state found from six collinear starts. The list's distances and energies, per Gd, are from rougher runs with fewer k-points, on the structure relaxed from parallel spins. With the two compared states relaxed and with the full k-points, the best other state lies 3.1 meV per Gd higher. The list leaves out further states, from +72 up."]}}